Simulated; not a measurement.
{"formula": "K2Cu2Cl5", "space_group": "Ima2", "property": "orbital make-up of the electronic states", "method": {"name": "r²SCAN+U+rVV10 (U = 3 eV on Cu), with Löwdin's projections of the states", "program": "our DFT code", "known_error": "In our tests on eleven compounds of Cr to Ni, VASP's U, which acts on other orbitals than our DFT code's, gave the d states 1 to 9 points more of the valence edge, in one made the lowest empty state another band's, and moved the d states' centre up by up to 0.4 eV and the anion's p down by up to 0.6 in the five where those were compared, while another choice of orbitals often changes a share by 10 to 60% of itself."}, "notes": ["Our DFT code projects the states on free atoms' orbitals, made orthogonal by Löwdin's method, and our own script averages over energy, so counts and shares are approximate.", "A shell's centre is the mean energy of the middle 80% of its filled states, over all its element's atoms, and its marks are the means around their 10% and 90% points. Its count includes its share of the bonds, so a formally empty shell has one too.", "Energies are from the Fermi level, and states are counted down to −12 eV, or −17 for K 3p and Cl 3p. A shell may have gaps between its marks, so its centre is a mean and needn't be a level. Weight in a distant band can pull a mark far out, and the centre too.", "The U lowers the filled states of the shell that it acts on and raises the empty ones, so these figures depend on its size.", "Densities of states are of both spins, and are converged to about 5%, except beside narrow peaks and in dips. Those at the Fermi level are averaged over about 0.1 eV, so beside a steep edge they take in its tail.", "The empty d shell of K isn't projected on, though those of Ca, Sr and Ba are. So the other atoms' figures take in part of that weight, and can read up to about a fifth higher than they would beside one of those three.", "The rest of the states lies in shells that aren't named, such as most elements' outer s, or in no orbital, as between the atoms. Most metals' empty p shells aren't projected on, so their neighbours' counts and shares take in part of that weight.", "The remaining notes are on the crystal's structure and ground state.", "r²SCAN+U+rVV10 can choose the wrong magnetic order, or give one to a crystal that really has none."], "caution": "The crystal's structure or ground state is in some doubt; see the notes after the results.", "structure": {"cell": {"a": 20.353, "b": 6.573, "c": 6.585}, "sites": [["K", "8c", 0.1087, 0.005, 0], ["Cu", "4a", 0, 0, 0.4974], ["Cu", "4b", 0.25, 0.5829, 0.0436], ["Cl", "4b", 0.25, 0.5921, 0.4028], ["Cl", "8c", 0.001, 0.7494, 0.2479], ["Cl", "8c", 0.1451, 0.011, 0.4864]], "relaxed_in": "r²SCAN+U+rVV10 (U = 3 eV on Cu)", "starting_structure": "a calculated one from the Alexandria database"}, "values": {"filled_shells": {"K 3p": {"electrons_per_atom": 6.0, "centre_eV": -12.73, "lower_mark_eV": -12.8, "upper_mark_eV": -12.7}, "Cu 3d": {"electrons_per_atom": 9.6, "centre_eV": -2.83, "lower_mark_eV": -4.5, "upper_mark_eV": -1.3}, "Cl 3p": {"electrons_per_atom": 5.6, "centre_eV": -3.04, "lower_mark_eV": -4.9, "upper_mark_eV": -1.5}}, "states_at_the_fermi_level_per_eV_per_atom": 0.29, "mean_states_per_eV_per_atom_in_ranges_from_the_fermi_level": {"−1.5 to 0 eV": 0.38, "−0.3 to 0 eV": 0.22, "0 to 0.3 eV": 0.27, "0 to 1.5 eV": 0.073}, "shares_at_the_fermi_level_percent": {"Cu 3d": 59, "Cl 3p": 37, "the rest": 4}, "states_at_the_fermi_level_per_eV_per_atom_of_its_element": {"Cu 3d": 0.76, "Cl 3p": 0.19}}, "ground_state": {"method": "r²SCAN+U+rVV10", "program": "our DFT code", "energy_above_hull_meV_per_atom": 17, "magnetic_order": "ferromagnetic", "kind_of_order_is_decided_in_this_method": false}, "notes_on_the_results": {"notes": ["Within 1.5 eV of the Fermi level the density of states, per eV and atom and averaged over about 0.1 eV, is highest (1.02) at the lower end of that range. Within 1.5 eV of the Fermi level it is lowest (0.000) at the upper end of that range.", "The remaining notes are on the crystal's structure and ground state.", "The magnetic order is undecided, since the lowest states are too close to rank with confidence.", "The electrons with a U may settle in several states, and this is the lowest that a search found in this cell.", "The crystal comes out as a metal with its U, which suits insulators: a U favours moments, and an order of charges or orbitals that would open a gap can be missed."]}, "run_times": {"this_property": ["Our DFT code, r²SCAN+U+rVV10 single point with density of states (18 atoms, 6×6×6 k-mesh, 11×11×11 k-mesh for the density of states, spin-polarised): 7.7 min on 16 vCPUs (Intel Xeon)."]}}